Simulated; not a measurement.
{"series": "CuI* → Cu* + I*, on the clean faces of conductors", "what_changes": "the face", "about": "These values are gathered from the members' own records, and the series may have further members that aren't given here. A pair of members is compared in the methods that have both. The methods disagree on it if two put it in opposite orders, each by more than any stated margin, and it's otherwise too close to tell if one is within that margin. Signs are counted likewise. A percentage is null where the mean size is within the margin. Agreement between methods doesn't show that they're right.", "quantities": [{"quantity": "the reaction's energy, in eV", "methods_and_checks": ["Plane-wave PAW DFT. rev-vdW-DF2 made the structures and vibrations, from starts that learned potentials proposed, and r²SCAN+rVV10, optB88-vdW and RPBE are single points on those structures. optB88-vdW is close kin to rev-vdW-DF2, so their agreement shows little, and RPBE has no dispersion, so it binds large fragments too weakly. A star marks what is adsorbed. Each fragment is alone in its cell on a clean face, where a film that grows is crowded and rough. Energies are electronic, with no zero-point energy unless they say so. Against 9 binding energies of H, O and small molecules on Ru, Rh and Ir, derived from measurements, the mean absolute error was 0.33 eV (29% of the mean size) in rev-vdW-DF2, 0.49 (43%) in r²SCAN+rVV10, 0.33 (29%) in optB88-vdW and 0.29 (25%) in RPBE. In rev-vdW-DF2, all of them were too strong. RPBE's error is mostly that of NH₃ and two alkanes, which it binds too weakly or not at all. In rev-vdW-DF2, 7 differences between them of over 0.2 eV (0.61 on average) were 25% off, and 100% had the right sign. So rev-vdW-DF2 missed our pass mark (0.2 eV and 25%, with differences under 50% off and 85% right in sign). Trends between faces are barely tested. No measured case had a halogen, a precursor or a large ligand, or was on Mo or a compound. In all 26 whole reactions that were checked against tabulated enthalpies (of metal halides, carbonyls and RuO₄), all four methods put the way from the gaseous precursor to the film too far uphill, by a mean 1.6 to 1.9 eV a molecule (47% to 57% of the mean size). Their spread doesn't show this error, and how it's shared among the steps is unknown."], "members": [{"member": "Cu(111)", "rev-vdW-DF2": 0.04, "r²SCAN+rVV10": 0.05, "optB88-vdW": 0.04, "RPBE": 0.04}, {"member": "η₂-CuAl(001)", "rev-vdW-DF2": 0.29, "r²SCAN+rVV10": 0.51, "optB88-vdW": 0.23, "RPBE": 0.33}, {"member": "θ-CuAl₂(001)", "note": "Cu* moves distant atoms of the slab by up to 0.63 Å, so its energy may include a change of the face itself.", "rev-vdW-DF2": 0.22, "r²SCAN+rVV10": 0.01, "optB88-vdW": 0.21, "RPBE": 0.34}, {"member": "θ-CuAl₂(101)", "rev-vdW-DF2": -0.1, "r²SCAN+rVV10": -0.11, "optB88-vdW": -0.11, "RPBE": -0.14}], "agreement": {"margin": 0.05, "all methods but RPBE": {"on_each_member's_sign": {"agree": 2, "disagree": 0, "too_close_to_tell": 2}, "on_each_pair's_order": {"agree": 4, "disagree": 0, "too_close_to_tell": 2}}, "all methods": {"on_each_member's_sign": {"agree": 2, "disagree": 0, "too_close_to_tell": 2}, "on_each_pair's_order": {"agree": 4, "disagree": 0, "too_close_to_tell": 2}}, "r²SCAN+rVV10 against rev-vdW-DF2": {"on_each_member's_sign": {"agree": 2, "disagree": 0, "too_close_to_tell": 2}, "on_each_pair's_order": {"agree": 5, "disagree": 0, "too_close_to_tell": 1}, "mean_difference": 0.0025, "mean_absolute_difference_as_percent_of_the_mean_size": 69.2, "mean_absolute_difference_in_changes_between_members_as_percent_of_their_mean_size": 97.0}, "optB88-vdW against rev-vdW-DF2": {"on_each_member's_sign": {"agree": 3, "disagree": 0, "too_close_to_tell": 1}, "on_each_pair's_order": {"agree": 5, "disagree": 0, "too_close_to_tell": 1}, "mean_difference": -0.02, "mean_absolute_difference_as_percent_of_the_mean_size": 12.3, "mean_absolute_difference_in_changes_between_members_as_percent_of_their_mean_size": 13.3}, "RPBE against rev-vdW-DF2": {"on_each_member's_sign": {"agree": 3, "disagree": 0, "too_close_to_tell": 1}, "on_each_pair's_order": {"agree": 5, "disagree": 0, "too_close_to_tell": 1}, "mean_difference": 0.03, "mean_absolute_difference_as_percent_of_the_mean_size": 30.8, "mean_absolute_difference_in_changes_between_members_as_percent_of_their_mean_size": 38.5}}}, {"quantity": "the barrier, as the rise from the reactants to the highest of them, the top and the products, in eV", "methods_and_checks": ["Plane-wave PAW DFT. rev-vdW-DF2 made the structures and vibrations, from starts that learned potentials proposed, and r²SCAN+rVV10, optB88-vdW and RPBE are single points on those structures. optB88-vdW is close kin to rev-vdW-DF2, so their agreement shows little, and RPBE has no dispersion, so it binds large fragments too weakly. A star marks what is adsorbed. Each fragment is alone in its cell on a clean face, where a film that grows is crowded and rough. Energies are electronic, with no zero-point energy unless they say so. Against 15 barriers of small molecules on Ru, Rh, Ir and NiAl, derived from measurements (three are those of functionals that match molecular beams, one of them RPBE), the mean absolute error was 0.41 eV (46% of the mean size) in rev-vdW-DF2, 0.50 (55%) in r²SCAN+rVV10, 0.35 (39%) in optB88-vdW and 0.16 (18%) in RPBE. On average rev-vdW-DF2 put the 7 from the gas 0.56 eV (77%) too low, the 5 splittings on the surface 0.29 eV (31%) too low and the 3 recombinations 0.28 eV (22%) too high. In rev-vdW-DF2, 29 differences between them of over 0.2 eV (0.87 on average) were 58% off, and 86% had the right sign. So rev-vdW-DF2 missed our pass mark (0.2 eV and 25%, with differences under 50% off and 85% right in sign). RPBE met it. Trends between faces are barely tested. No measured case had a halogen, a precursor or a large ligand, or was on Mo or a silicide. In all 26 whole reactions that were checked against tabulated enthalpies (of metal halides, carbonyls and RuO₄), all four methods put the way from the gaseous precursor to the film too far uphill, by a mean 1.6 to 1.9 eV a molecule (47% to 57% of the mean size). Their spread doesn't show this error, and how it's shared among the steps is unknown."], "members": [{"member": "Cu(111)", "rev-vdW-DF2": 0.12, "r²SCAN+rVV10": 0.14, "optB88-vdW": 0.12, "RPBE": 0.15}, {"member": "η₂-CuAl(001)", "note": "On a rigid slab the saddle has no imaginary mode, so its lowest one is left out of the rates.", "rev-vdW-DF2": 0.41, "r²SCAN+rVV10": 0.61, "optB88-vdW": 0.36, "RPBE": 0.45}, {"member": "θ-CuAl₂(001)", "note": "Cu* moves distant atoms of the slab by up to 0.63 Å, so its energy may include a change of the face itself. On a rigid slab the saddle has no imaginary mode, so its lowest one is left out of the rates. The top moves distant atoms of the slab by up to 0.51 Å, so its energy may include a change of the face itself.", "rev-vdW-DF2": 0.31, "r²SCAN+rVV10": 0.12, "optB88-vdW": 0.28, "RPBE": 0.42}, {"member": "θ-CuAl₂(101)", "rev-vdW-DF2": 0.03, "r²SCAN+rVV10": 0.05, "optB88-vdW": 0.02, "RPBE": 0.03}], "agreement": {"margin": 0.05, "all methods but RPBE": {"on_each_member's_sign": {"agree": 3, "disagree": 0, "too_close_to_tell": 1}, "on_each_pair's_order": {"agree": 5, "disagree": 0, "too_close_to_tell": 1}}, "all methods": {"on_each_member's_sign": {"agree": 3, "disagree": 0, "too_close_to_tell": 1}, "on_each_pair's_order": {"agree": 4, "disagree": 0, "too_close_to_tell": 2}}, "r²SCAN+rVV10 against rev-vdW-DF2": {"on_each_member's_sign": {"agree": 3, "disagree": 0, "too_close_to_tell": 1}, "on_each_pair's_order": {"agree": 5, "disagree": 0, "too_close_to_tell": 1}, "mean_difference": 0.0125, "mean_absolute_difference_as_percent_of_the_mean_size": 49.4, "mean_absolute_difference_in_changes_between_members_as_percent_of_their_mean_size": 88.0}, "optB88-vdW against rev-vdW-DF2": {"on_each_member's_sign": {"agree": 3, "disagree": 0, "too_close_to_tell": 1}, "on_each_pair's_order": {"agree": 6, "disagree": 0}, "mean_difference": -0.0225, "mean_absolute_difference_as_percent_of_the_mean_size": 10.3, "mean_absolute_difference_in_changes_between_members_as_percent_of_their_mean_size": 12.8}, "RPBE against rev-vdW-DF2": {"on_each_member's_sign": {"agree": 3, "disagree": 0, "too_close_to_tell": 1}, "on_each_pair's_order": {"agree": 5, "disagree": 0, "too_close_to_tell": 1}, "mean_difference": 0.045, "mean_absolute_difference_as_percent_of_the_mean_size": 20.7, "mean_absolute_difference_in_changes_between_members_as_percent_of_their_mean_size": 25.6}}}]}